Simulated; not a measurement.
{"formula": "C14H12BrNO", "space_group": "P2_1", "property": "relaxed structure and formation energy", "method": {"name": "r²SCAN+rVV10", "program": "dft", "known_error": "On molecular and organic crystals with hydrogen in our tests, none with a Hubbard U, it put 14 formation energies 0.1 eV per atom below their measured enthalpies, and made volumes 5% too small, on average. Its competing phases and elements may have used any of our builds. Put on one zero, their energies agreed within 0.13 meV per atom in nine of ten, but about one magnetic run in fifty ended in another state."}, "notes": ["The hull is built from a list of measured and predicted phases of these elements, in the same method. Most of those were relaxed by a learned potential and then loosely by DFT, which in a few left the potential's cell as it was.", "The formation energy leaves out zero-point energy, which matters with so much hydrogen, and in our tests those of compounds rich in N–H bonds lay 0.06 to 0.19 eV per atom below their measured enthalpies.", "The cohesive energy is relative to free atoms, and not to free molecules.", "An organic compound can lie far above the hull and still keep, since its bonds change only over high barriers.", "The groups are judged by their atoms' distances, and leave out bonds to metals.", "A label such as C1 counts that element's sites, in the structure's order.", "The formation energy is relative to graphite, H₂ molecules, O₂ molecules, N₂ molecules and solid Br₂.", "Our list of phases has no other structure of this formula, so none was compared.", "In a crystal of molecules, the gap in r²SCAN+rVV10 was typically 35 to 45% narrower than by G₀W₀ in our tests."], "structure": {"cell": {"a": 6.554, "b": 7.588, "c": 11.722, "beta": 104.4}, "sites": [["C", "2a", -0.0094, 0, 0.0701], ["C", "2a", 0.0045, 0.3017, 0.4566], ["C", "2a", 0.0335, 0.4224, 0.2704], ["C", "2a", 0.0852, 0.834, 0.6622], ["C", "2a", 0.2101, 0.358, 0.507], ["C", "2a", 0.2377, 0.4804, 0.3182], ["C", "2a", 0.305, 0.7754, 0.7197], ["C", "2a", 0.2959, 0.9535, 0.2808], ["C", "2a", 0.3245, 0.4479, 0.4371], ["C", "2a", 0.3192, 0.8827, 0.1749], ["C", "2a", 0.3269, 0.276, 0.7296], ["C", "2a", 0.3475, 0.3474, 0.6235], ["C", "2a", 0.4621, 0.9328, 0.3803], ["C", "2a", 0.4926, 0.2932, 0.8282], ["H", "2a", 0.0402, 0.9468, 0.822], ["H", "2a", 0.0384, 0.1361, 0.0931], ["H", "2a", 0.0855, 0.7336, 0.4904], ["H", "2a", 0.1008, 0.4496, 0.8706], ["H", "2a", 0.106, 0.4946, 0.0198], ["H", "2a", 0.1548, 0.024, 0.2859], ["H", "2a", 0.1849, 0.2069, 0.7351], ["H", "2a", 0.3051, 0.651, 0.7671], ["H", "2a", 0.3258, 0.5491, 0.265], ["H", "2a", 0.3863, 0.8718, 0.7844], ["H", "2a", 0.3964, 0.7545, 0.655], ["H", "2a", 0.3694, 0.0633, 0.5194], ["O", "2a", 0.1694, 0.8915, 0.0727], ["N", "2a", 0.479, 0.9912, 0.4931], ["Br", "2a", 0.469, 0.186, 0.9705]], "relaxed_in": "r²SCAN+rVV10", "before_relaxation": {"source": "a measured one from the Crystallography Open Database", "space_group": "P2_1", "cell": {"a": 6.642, "b": 7.761, "c": 11.984, "beta": 105.13}, "sites": [["C", "2a", 0.001, 0, 0.0726], ["C", "2a", 0.0075, 0.2999, 0.4518], ["C", "2a", 0.0363, 0.4236, 0.2718], ["C", "2a", 0.0808, 0.8329, 0.6646], ["C", "2a", 0.2105, 0.3573, 0.5037], ["C", "2a", 0.2353, 0.4824, 0.3205], ["C", "2a", 0.2979, 0.7737, 0.723], ["C", "2a", 0.3038, 0.9548, 0.2828], ["C", "2a", 0.3219, 0.4491, 0.4375], ["C", "2a", 0.3256, 0.8847, 0.1809], ["C", "2a", 0.3272, 0.2756, 0.7227], ["C", "2a", 0.3465, 0.3474, 0.6197], ["C", "2a", 0.4674, 0.9342, 0.3815], ["C", "2a", 0.4899, 0.293, 0.8212], ["H", "2a", 0.0248, 0.945, 0.8079], ["H", "2a", 0.0465, 0.1179, 0.0955], ["H", "2a", 0.069, 0.7388, 0.5041], ["H", "2a", 0.0761, 0.4541, 0.8745], ["H", "2a", 0.0897, 0.5006, 0.0063], ["H", "2a", 0.1809, 0.0153, 0.2855], ["H", "2a", 0.204, 0.2154, 0.7254], ["H", "2a", 0.2917, 0.6633, 0.7616], ["H", "2a", 0.3109, 0.5435, 0.2759], ["H", "2a", 0.3666, 0.8596, 0.7803], ["H", "2a", 0.3773, 0.7597, 0.6652], ["H", "2a", 0.401, 0.0587, 0.507], ["O", "2a", 0.1789, 0.8944, 0.0772], ["N", "2a", 0.4846, 0.9934, 0.4918], ["Br", "2a", 0.4678, 0.1866, 0.9592]]}}, "values": {"formation_energy_eV_per_atom": -0.082, "energy_above_hull_meV_per_atom": 219, "cohesive_energy_eV_per_atom": 5.09, "band_gap_eV": 3.08, "gap_is_direct": false, "least_direct_gap_eV": 3.15, "density_g_per_cm3": 1.71, "volume_Å3_per_atom": 9.74, "magnetic_order": "none", "covalent_groups_of_non_metals_per_formula_unit": {"C14H12BrNO": 1}, "dimensions_of_bonding": 0, "is_polar": true, "nearest_neighbours_Å": {"H–N": 1.01, "C–H": 1.08, "C–O": 1.35, "C–N": 1.37, "C–C": 1.38, "C–Br": 1.9}, "neighbours": {"C1": "3 H at 1.09 Å and 1 O at 1.43 Å", "C2, C3, C6, C8 and C11": "1 H at 1.08 to 1.09 Å and 2 C at 1.38 to 1.41 Å (C–C–C 117 to 122°)", "C4, C5 and C12": "3 C at 1.39 to 1.50 Å", "C7": "3 H at 1.09 Å and 1 C at 1.50 Å", "C9 and C13": "1 N at 1.37 to 1.38 Å and 2 C at 1.39 to 1.42 Å", "C10": "1 O at 1.35 Å and 2 C at 1.40 and 1.42 Å", "C14": "2 C at 1.38 and 1.42 Å (122° apart) and 1 Br at 1.90 Å", "H1, H2, H3, H4, H5, H6, H7, H8, H9, H10 and H11": "1 C at 1.08 to 1.09 Å", "H12": "1 N at 1.01 Å", "O": "2 C at 1.35 and 1.43 Å (117° apart)", "N": "1 H at 1.01 Å and 2 C at 1.37 and 1.38 Å (C–N–C 109°)", "Br": "1 C at 1.90 Å"}, "lowest_mixture_of_other_formulas": [{"formula": "C", "share_of_atoms": 0.431}, {"formula": "CH4", "space_group": "I-43m", "share_of_atoms": 0.259, "formation_energy_eV_per_atom": -0.258, "structure_is_from": "the Materials Project"}, {"formula": "NH4Br", "space_group": "P-43m", "share_of_atoms": 0.207, "formation_energy_eV_per_atom": -0.6, "structure_is_from": "the Materials Project"}, {"formula": "H2O", "space_group": "R-3", "share_of_atoms": 0.103, "formation_energy_eV_per_atom": -1.067, "structure_is_from": "the Materials Project"}], "energy_above_that_mixture_meV_per_atom": 219}, "measured": ["Measured at 198 K: a = 6.642 Å, b = 7.761 Å, c = 11.984 Å and β = 105.13° (Krahl et al., Organic & biomolecular chemistry, 2006; COD 7151287). The relaxed volume is 5.3% smaller. In the measured cell, the relaxed fractional coordinates put every atom but H within 0.14 Å of its measured place, and every H within 0.29 Å. A measured place of H is often rough, above all where it was found with X-rays, which hardly see H and put it too near the atom that it is bonded to."], "notes_on_the_results": {"notes": ["DFT reaches this structure both by itself and after a learned potential has taken the relaxation's first steps. No distortion of lower symmetry was looked for, except any that an order of spins or orbitals brings, so the crystal may be unstable against one.", "Its volume ends 5% smaller than in the measured structure from which it began. The calculation leaves out thermal and zero-point expansion.", "The strongest bonds, judged by their lengths, form separate C₁₄H₁₂ONBr groups, and the shortest contact between those is H–H at 2.32 Å. Between atoms other than H it is C–N at 3.32 Å.", "No moments survive from a start with parallel spins.", "The band gap is indirect, from the zone-boundary point k = (0, 0, 0.5) to the zone-boundary point k = (0.5, 0, 0). The least direct gap lies at the zone-boundary point k = (0.5, 0, −0.5). Here k is in the reciprocal axes of the conventional cell."]}, "run_times": {"relaxation_and_ground_state": ["The learned potential PET-MAD, first guess at the structure, which DFT may not use (58 atoms): 33 s on 4 vCPUs (Intel Xeon).", "r²SCAN+rVV10 single point, 2 runs (58 atoms, spin-polarised): 27 s (16 k-points) and 28 s (24 k-points) on 16 vCPUs (Intel Xeon).", "r²SCAN+rVV10 relaxation, 4 runs (58 atoms): from 33 s (12 k-points, 10 steps) to 52 s (16 k-points, 13 steps) on 16 vCPUs (Intel Xeon), summing to 2.6 min.", "r²SCAN+rVV10 single point with band energies, 2 runs (58 atoms, 24 k-points): 22 s (bands at 35 k-points) and 23 s (bands at 55 k-points) on 16 vCPUs.", "Together these used 71 vCPU-minutes."]}}